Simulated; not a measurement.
{"formula": "NaPd(SO4)2", "space_group": "C2/m", "property": "orbital make-up of the electronic states", "method": {"name": "r²SCAN, with Löwdin's projections of the states", "program": "our DFT code", "known_error": "In our tests on 61 crystals, our DFT code and VASP agreed within 0.05 eV on a centre and 1 point on a share nine times in ten, but another choice of orbitals often changes a share by 10 to 60% of itself, and typically moves a centre by 0.1 eV, or by 0.3 for an early metal's d and 0.7 for a metal's p."}, "notes": ["Our DFT code projects the states on free atoms' orbitals, made orthogonal by Löwdin's method, and our own script averages over energy, so counts and shares are approximate.", "A shell's centre is the mean energy of the middle 80% of its filled states, over all its element's atoms, and its marks are the means around their 10% and 90% points. Its count includes its share of the bonds, so a formally empty shell has one too.", "What a shell has below the lowest energy that is counted, as in the 2s bands of N, O and F, is left out, so its count can be short.", "Energies are from the valence-band top, and states are counted down to −12 eV. A shell may have gaps between its marks, so its centre is a mean and needn't be a level. Weight in a distant band can pull a mark far out, and the centre too.", "The shares of the highest filled and the lowest empty state are means over any states that are degenerate with them. Those within 0.3 eV can differ, since a flatter band nearby can outweigh that state.", "The rest of the states lies in shells that aren't named, such as most elements' outer s, or in no orbital, as between the atoms. Most metals' empty p shells aren't projected on, so their neighbours' counts and shares take in part of that weight.", "The remaining notes are on the crystal's structure and ground state.", "r²SCAN can choose the wrong magnetic order, or give one to a crystal that really has none."], "caution": "The crystal's structure or ground state is in some doubt; see the notes after the results.", "values": {"filled_shells": {"Pd 4d": {"electrons_per_atom": 8.2, "centre_eV": -2.9, "lower_mark_eV": -6.5, "upper_mark_eV": -0.7}, "S 3p": {"electrons_per_atom": 1.2, "centre_eV": -6.81, "lower_mark_eV": -8.0, "upper_mark_eV": -3.5}, "O 2p": {"electrons_per_atom": 4.8, "centre_eV": -3.71, "lower_mark_eV": -7.8, "upper_mark_eV": -1.0}}, "shares_within_0.3_eV_of_the_valence_band_top_percent": {"O 2p": 52, "Pd 4d": 40, "S 3p": 1, "the rest": 6}, "shares_within_0.3_eV_of_the_conduction_band_bottom_percent": {"Pd 4d": 48, "O 2p": 41, "S 3p": 2, "the rest": 9}, "shares_of_the_highest_filled_state_percent": {"O 2p": 56, "Pd 4d": 38, "S 3p": 1, "the rest": 6}, "shares_of_the_lowest_empty_state_percent": {"Pd 4d": 50, "O 2p": 38, "S 3p": 3, "the rest": 10}}, "structure": {"cell": {"a": 8.28, "b": 5.156, "c": 7.108, "beta": 91.53}, "sites": [["Na", "2a", 0, 0, 0], ["Pd", "2c", 0, 0, 0.5], ["S", "4i", 0.361, 0, 0.2842], ["O", "4i", 0.2659, 0, 0.4534], ["O", "4i", 0.274, 0, 0.106], ["O", "8j", 0.0285, 0.2635, 0.7129]], "relaxed_in": "r²SCAN", "starting_structure": "a calculated one from the Alexandria database"}, "ground_state": {"method": "r²SCAN", "program": "our DFT code", "energy_above_hull_meV_per_atom": 2, "magnetic_order": "antiferromagnetic"}, "notes_on_the_results": {"notes": ["The remaining notes are on the crystal's structure and ground state.", "Without a U, the gap in r²SCAN of a compound with moments on an open d shell can be several times too narrow."]}, "run_times": {"this_property": ["Our DFT code, r²SCAN single point with density of states (24 atoms, 144 k-points, 1,152-point k-mesh for the density of states, spin-polarised): 98 s on 16 vCPUs (Intel Xeon)."]}}